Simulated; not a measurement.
{"formula": "BS2", "space_group": "P2_1/c", "property": "point defect", "of": {"defect": "F on S's site", "site": ["S", "4e", 0.3886, 0.7393, 0.7845]}, "method": {"name": "HSE06 supercell at one k-point, with the atoms held where r²SCAN+rVV10 left them after a search in PBEsol, and corrected for its size", "program": "VASP 6.6.1, with our DFT code for the band gap and the permittivities, and pydefect 0.10.1 for the correction"}, "notes": ["Charges from +1 to −1 were calculated, in a supercell of 72 atoms whose images lie 10.5 Å apart. There, at one mean-value k-point, away from Γ, VASP relaxed 13 defect structures with PBEsol, and then, with r²SCAN+rVV10, the best at each charge that the defect held. A relaxation stops, often at its first step in the second functional, once it is predicted to gain under 4 meV more in the first or 8 meV in the second, and that gain is counted. One that runs out of steps may have up to 50 meV left. The size correction (after Kumagai and Oba) uses a static permittivity of 2.9 to 6.7 by axis. Of three sites it is on the one that is lowest at a charge of +1, by 0.26 and 0.38 eV in PBEsol. Its other charges were started only there, and on another site its levels may differ. Of the four sites that S has, only three were calculated.", "Only the nearest neighbours are listed, so longer bonds may be left out.", "The remaining notes are on the crystal's structure and ground state.", "The gap in r²SCAN+rVV10 is typically 20 to 30% too narrow, by our tests."], "caution": "Some of these results are doubtful; see the notes after them.", "values": {"host_band_gap_eV": 3.27, "stable_charges": [0, -1], "transition_levels": [{"charges": "0/-1", "above_valence_band_eV": 1.81, "below_conduction_band_eV": 1.46}]}, "structure": {"cell": {"a": 6.806, "b": 10.544, "c": 7.683, "beta": 117.68}, "sites": [["B", "4e", 0.02, 0.1344, 0.2516], ["B", "4e", 0.1728, 0.6334, 0.7655], ["S", "4e", 0.0832, 0.1977, 0.759], ["S", "4e", 0.2451, 0.5857, 0.2753], ["S", "4e", 0.245, 0.0329, 0.2728], ["S", "4e", 0.3886, 0.7393, 0.7845]], "relaxed_in": "r²SCAN+rVV10", "starting_structure": "a calculated one from the Materials Cloud three-dimensional crystals database, as copied in the data set Massive Atomic Diversity"}, "ground_state": {"method": "r²SCAN+rVV10", "program": "our DFT code", "energy_above_hull_meV_per_atom": 0, "magnetic_order": "none"}, "notes_on_the_results": {"notes": ["VASP then ran HSE06 on two of the defect's structures and on the perfect cell, with the atoms held. Those are the states that were stable in r²SCAN or might become so, and the hybrid hasn't tested any other charge. The valence-band top is the perfect cell's highest level, moved by r²SCAN's step from its k-point to the true top, and the gap of 3.3 eV is HSE06's by our DFT code.", "As the Fermi level rises through the gap, the defect's charge goes from 0 to −1. (0/−1) lies 1.81 eV above the valence-band top and 1.46 eV below the conduction-band bottom. No positive state was found to be stable in the gap.", "Counting from the valence-band top, the study from r²SCAN+rVV10's energies, in the same gap, has (0/−1) at 1.79 eV.", "At a charge of 0, with one unpaired electron and 72% of the atoms' spin on one S, it has 1 B at 1.34 Å, where S had 1 B at 1.80 Å and 1 S at 2.07 Å (of which 1 S is now 2.74 Å away), and lies 0.4 Å off the site. At a charge of −1, it has 1 B at 1.34 Å, where S had 1 B at 1.80 Å and 1 S at 2.07 Å (of which 1 S is now 2.94 Å away), and lies 0.6 Å off the site, and one S atom has moved 0.8 Å off its site.", "HSE06 often makes so wide a gap too narrow, by a few tenths of an eV or, in the widest, by over 2 eV, so levels may lie further from one edge or both than is given, and one just inside the true gap may be missed."], "on_the_method": {"known_error": "Twenty donors' levels were 0.13 eV from measured ones on average, but the eight deeper than 0.1 eV were 0.3 off and the worst 1.2."}}, "run_times": {"this_property": ["Our DFT code, r²SCAN single point (24 atoms, 24 k-points): 14 s on 4 vCPUs (AMD EPYC).", "Our DFT code, r²SCAN single point (24 atoms, 90 k-points): 12 s on 16 vCPUs (AMD EPYC).", "Our DFT code, r²SCAN single point with band energies, 3 runs (24 atoms, 24 k-points): from 9 s (bands at 43 k-points) to 16 s (bands at 73 k-points) on 16 vCPUs (AMD EPYC), summing to 35 s.", "Our DFT code, HSE06 single point with band energies (24 atoms, 24 k-points, bands at 3 k-points): 82 s on 32 vCPUs (AMD EPYC).", "Our DFT code, r²SCAN single point with band energies (24 atoms, 48 k-points, bands at 4 k-points): 9 s on 16 vCPUs (AMD EPYC).", "Our DFT code, r²SCAN DFPT Γ-point phonons, permittivity and Born charges with their ground state (24 atoms, 32 k-points, further k-points of its own for the field's response): 64 s on 16 vCPUs (AMD EPYC).", "pydefect, finite-size charge corrections, 13 runs: 2 to 3 s each on 4 vCPUs (AMD EPYC), summing to 33 s.", "Its runs, timed or not, include those on the perfect crystal, and the semilocal search for the defect's structures."]}}